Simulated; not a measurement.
{"formula": "C16H10BrN4O3Re", "space_group": "P-1", "property": "relaxed structure and formation energy", "method": {"name": "r²SCAN+rVV10", "program": "dft", "known_error": "On molecular and organic crystals with hydrogen in our tests, none with a Hubbard U, it put 14 formation energies 0.1 eV per atom below their measured enthalpies, and made volumes 5% too small, on average. Its competing phases and elements may have used any of our builds. Put on one zero, their energies agreed within 0.13 meV per atom in nine of ten, but about one magnetic run in fifty ended in another state."}, "notes": ["The values with spin–orbit coupling rest on a further run, with no atom moved. All the others leave it out.", "The hull is built from a list of measured and predicted phases of these elements, in the same method. Most of those were relaxed by a learned potential and then loosely by DFT, which in a few left the potential's cell as it was.", "In our tests the cohesive energies of 22 transition metals missed by 0.4 eV per atom on average, and a compound carries its elements' errors in proportion.", "The formation energy leaves out zero-point energy, which matters with so much hydrogen.", "The cohesive energy is relative to free atoms, and not to free molecules.", "An organic compound can lie far above the hull and still keep, since its bonds change only over high barriers.", "The groups are judged by their atoms' distances, and leave out bonds to metals.", "A label such as C1 counts that element's sites, in the structure's order.", "The formation energy is relative to hcp Re, graphite, O₂ molecules, N₂ molecules, H₂ molecules and solid Br₂.", "Our list of phases has no other structure of this formula, so none was compared.", "In a crystal of molecules, the gap in r²SCAN+rVV10 was typically 35 to 45% narrower than by G₀W₀ in our tests.", "With spin–orbit coupling a gap in r²SCAN+rVV10 is usually too narrow, so it needn't be nearer the real one than the gap without."], "caution": "Some of these results are doubtful; see the notes after them.", "structure": {"cell": {"a": 6.647, "b": 10.792, "c": 12.223, "alpha": 68.39, "beta": 88.28, "gamma": 81.9}, "sites": [["Re", "2i", 0.0743, 0.2884, 0.2738], ["C", "2i", 0.0659, 0.6414, 0.8762], ["C", "2i", 0.077, 0.4672, 0.3126], ["C", "2i", 0.1018, 0.1108, 0.2672], ["C", "2i", 0.1059, 0.1998, 0.8998], ["C", "2i", 0.1038, 0.664, 0.3352], ["C", "2i", 0.1309, 0.3277, 0.8215], ["C", "2i", 0.2152, 0.5665, 0.4236], ["C", "2i", 0.2583, 0.1274, 0.9833], ["C", "2i", 0.2758, 0.0947, 0.5233], ["C", "2i", 0.2665, 0.3179, 0.485], ["C", "2i", 0.3049, 0.3842, 0.8253], ["C", "2i", 0.3182, 0.3286, 0.1914], ["C", "2i", 0.3715, 0.0665, 0.6305], ["C", "2i", 0.4123, 0.1751, 0.6571], ["C", "2i", 0.4326, 0.183, 0.9884], ["C", "2i", 0.4551, 0.3116, 0.91], ["O", "2i", 0.1222, 0.0031, 0.265], ["O", "2i", 0.1428, 0.6027, 0.9682], ["O", "2i", 0.4635, 0.3591, 0.1403], ["N", "2i", 0.0185, 0.6017, 0.2691], ["N", "2i", 0.1969, 0.4476, 0.4087], ["N", "2i", 0.2239, 0.2214, 0.4481], ["N", "2i", 0.3574, 0.302, 0.5844], ["H", "2i", 0.0322, 0.8416, 0.1038], ["H", "2i", 0.0725, 0.7708, 0.315], ["H", "2i", 0.2397, 0.0282, 0.0456], ["H", "2i", 0.2396, 0.0147, 0.497], ["H", "2i", 0.3, 0.5706, 0.4955], ["H", "2i", 0.3226, 0.4832, 0.7619], ["H", "2i", 0.4118, 0.963, 0.6894], ["H", "2i", 0.4116, 0.6437, 0.0843], ["H", "2i", 0.4888, 0.1619, 0.7387], ["H", "2i", 0.45, 0.8729, 0.9452], ["Br", "2i", 0.2594, 0.7522, 0.6017]], "relaxed_in": "r²SCAN+rVV10", "before_relaxation": {"source": "a measured one from the Crystallography Open Database", "space_group": "P-1", "cell": {"a": 6.71, "b": 10.825, "c": 12.49, "alpha": 68.04, "beta": 88.67, "gamma": 81.95}, "sites": [["Re", "2i", 0.0691, 0.2855, 0.2798], ["C", "2i", 0.057, 0.65, 0.857], ["C", "2i", 0.076, 0.471, 0.312], ["C", "2i", 0.094, 0.109, 0.275], ["C", "2i", 0.097, 0.206, 0.899], ["C", "2i", 0.106, 0.663, 0.334], ["C", "2i", 0.127, 0.329, 0.818], ["C", "2i", 0.214, 0.565, 0.422], ["C", "2i", 0.246, 0.136, 0.983], ["C", "2i", 0.27, 0.096, 0.5187], ["C", "2i", 0.272, 0.315, 0.488], ["C", "2i", 0.308, 0.384, 0.821], ["C", "2i", 0.324, 0.32, 0.197], ["C", "2i", 0.37, 0.066, 0.624], ["C", "2i", 0.41, 0.178, 0.65], ["C", "2i", 0.418, 0.186, 0.988], ["C", "2i", 0.445, 0.316, 0.907], ["O", "2i", 0.106, 0.0039, 0.2697], ["O", "2i", 0.148, 0.6059, 0.9549], ["O", "2i", 0.454, 0.344, 0.1492], ["N", "2i", 0.02, 0.601, 0.267], ["N", "2i", 0.2, 0.447, 0.4102], ["N", "2i", 0.222, 0.2166, 0.4505], ["N", "2i", 0.36, 0.298, 0.5854], ["H", "2i", 0.0237, 0.8302, 0.103], ["H", "2i", 0.0899, 0.7569, 0.3191], ["H", "2i", 0.2265, 0.0504, 0.0395], ["H", "2i", 0.2372, 0.0246, 0.4981], ["H", "2i", 0.2872, 0.5768, 0.4807], ["H", "2i", 0.3306, 0.4671, 0.7635], ["H", "2i", 0.409, 0.9763, 0.6755], ["H", "2i", 0.44, 0.6448, 0.0859], ["H", "2i", 0.4785, 0.1595, 0.7211], ["H", "2i", 0.4792, 0.8654, 0.9561], ["Br", "2i", 0.2575, 0.7496, 0.5995]]}}, "values": {"formation_energy_eV_per_atom": -0.159, "energy_above_hull_meV_per_atom": 251, "cohesive_energy_eV_per_atom": 5.41, "band_gap_eV": 2.34, "gap_is_direct": false, "least_direct_gap_eV": 2.37, "density_g_per_cm3": 2.36, "volume_Å3_per_atom": 11.53, "magnetic_order": "none", "formation_energy_with_spin_orbit_eV_per_atom": -0.155, "band_gap_with_spin_orbit_eV": 2.24, "least_direct_gap_with_spin_orbit_eV": 2.28, "covalent_groups_of_non_metals_per_formula_unit": {"CO": 3, "C13H10N4": 1}, "dimensions_of_bonding": 0, "is_polar": false, "nearest_neighbours_Å": {"C–H": 1.08, "C–O": 1.15, "C–N": 1.32, "C–C": 1.35, "Re–C": 1.9, "H–Br": 2.63}, "neighbours": {"Re": "4 C at 1.90 to 2.15 Å, 1 N at 2.20 Å and 1 Br at 2.65 Å [ReC₄NBr octahedron, uneven bonds, angles 74 to 102°]", "C1, C3 and C12": "1 O at 1.15 to 1.16 Å and 1 Re at 1.90 to 1.93 Å (O–C–Re 177 to 178°)", "C2": "2 N at 1.35 and 1.37 Å (103° apart) and 1 Re at 2.15 Å", "C4, C8, C11, C13, C15 and C16": "1 H at 1.08 Å and 2 C at 1.38 to 1.39 Å (C–C–C 117 to 120°)", "C5, C7, C9 and C14": "1 H at 1.08 to 1.09 Å, 1 C at 1.35 to 1.39 Å and 1 N at 1.33 to 1.40 Å (C–C–N 106 to 122°)", "C6": "2 C at 1.39 Å and 1 N at 1.42 Å", "C10": "3 N (1 at 1.32, 1 at 1.34 and 1 at 1.39 Å)", "O1, O2 and O3": "1 C at 1.15 to 1.16 Å", "N1 and N2": "3 C at 1.35 to 1.42 Å", "N3": "2 C at 1.34 Å (116° apart) and 1 Re at 2.20 Å", "N4": "2 C at 1.32 and 1.33 Å (116° apart)", "H1, H2, H3, H4, H5, H6, H7, H8, H9 and H10": "1 C at 1.08 to 1.09 Å", "Br": "2 H at 2.63 and 2.70 Å (bonded to other atoms) and 1 Re at 2.65 Å"}, "lowest_mixture_of_other_formulas": [{"formula": "C", "share_of_atoms": 0.416}, {"formula": "NH4CH2O2N", "space_group": "Ibam", "share_of_atoms": 0.243, "formation_energy_eV_per_atom": -0.731, "structure_is_from": "the Materials Project"}, {"formula": "NH4Br", "space_group": "P-43m", "share_of_atoms": 0.171, "formation_energy_eV_per_atom": -0.6, "structure_is_from": "the Materials Project"}, {"formula": "C3H6N6", "space_group": "P2_1/c", "share_of_atoms": 0.097, "formation_energy_eV_per_atom": -0.23}, {"formula": "ReO2", "space_group": "Pbcn", "share_of_atoms": 0.062, "formation_energy_eV_per_atom": -1.69, "structure_is_from": "the Materials Project"}, {"formula": "Re3N", "space_group": "P-6m2", "share_of_atoms": 0.01, "formation_energy_eV_per_atom": -0.141, "structure_is_from": "the Materials Project"}], "energy_above_that_mixture_meV_per_atom": 251}, "measured": ["Measured at 100 K: a = 6.710 Å, b = 10.825 Å, c = 12.490 Å, α = 68.04°, β = 88.67° and γ = 81.95° (Vaughan et al., Inorganic chemistry, 2014; COD 4338008). The relaxed volume is 3.1% smaller. In the measured cell, the relaxed fractional coordinates put every atom within 0.25 Å of its measured place. One C atom's nearest O in the measured crystal lies at 1.05 Å, and in the relaxed one those two lie 1.15 Å apart. One C atom's nearest N in the measured crystal lies at 1.38 Å, and in the relaxed one those two lie 1.42 Å apart. Either the calculation or the measurement may be at fault, since published coordinates are often much less sure than the cell."], "notes_on_the_results": {"notes": ["DFT reaches this structure both by itself and after a learned potential has taken the relaxation's first steps. No distortion of lower symmetry was looked for, except any that an order of spins or orbitals brings, so the crystal may be unstable against one.", "The strongest bonds, judged by their lengths, form separate ReC₁₆O₃N₄H₁₀Br groups, and the shortest contact between those is O–H at 2.42 Å. Between atoms other than H it is O–O at 2.91 Å.", "No moments survive from a start with parallel spins.", "The band gap is indirect, from the zone-boundary point k = (0.5, 0, −0.5) to the zone-boundary point k = (0, 0, 0.5). The least direct gap lies at the zone-boundary point k = (0, 0, 0.5). Here k is in the reciprocal axes of the conventional cell.", "Its band edges weren't searched for again with spin–orbit coupling, so its gap with that may be too wide."]}, "run_times": {"relaxation_and_ground_state": ["The learned potential PET-MAD, first guess at the structure, which DFT may not use (70 atoms): 59 s on 4 vCPUs (AMD EPYC).", "r²SCAN+rVV10 single point, 3 runs (70 atoms, 12 k-points): from 10 s (spin-polarised) to 19 s on 16 vCPUs, summing to 40 s.", "r²SCAN+rVV10 relaxation, 5 runs (70 atoms): from 17 s (12 k-points, 2 steps) to 1.8 min (12 k-points, 15 steps) on 16 vCPUs (Intel Xeon), summing to 4.6 min.", "r²SCAN+rVV10 single point with band energies, 2 runs (70 atoms, 12 k-points): 23 s (bands at 68 k-points) and 36 s (bands at 38 k-points) on 16 vCPUs.", "r²SCAN+rVV10+SOC single point with band energies (70 atoms, 12 k-points, bands at 12 k-points): 47 s on 16 vCPUs (Intel Xeon).", "Together these used 1.9 vCPU-hours."]}}